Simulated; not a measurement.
{"formula": "MgCd3Te4", "space_group": "P-43m", "property": "vacancy", "of": {"defect": "Cd vacancy", "charge": 0}, "method": {"name": "r²SCAN+rVV10 supercell, relaxed in a fixed cell", "program": "dft", "known_error": "In 25 pure metals the vacancy's energy was 0.3 eV from the measured one on average and up to 1.1 eV off, and five vacancies other than O's in compounds with a gap were 0.2 to 1.1 eV too low; no alloy or metallic compound was checked, and of magnetic compounds only two oxides, whose O vacancies were 0.3 and 0.9 eV too high."}, "notes": ["It is in a supercell of 64 atoms that repeats every 13.0 Å.", "In the compound the chemical potential of Cd is at most its element's, and wherever it is lower, the vacancy costs less by as much.", "A hybrid might put the form with bonded anions lowest, since a functional without exact exchange favours holes that are spread out. HSE with 34.5% exact exchange and spin–orbit coupling puts the Te–Te pair of CdTe's Cd vacancy 0.52 eV under the tetrahedral form (Kavanagh et al., arXiv:2103.00984).", "This functional tends to spread holes that may really be localised, with a distortion and a deep level, and no starting structure was made to localise a single one.", "Only the neutral defect was calculated, though in a crystal with a gap a charged one may cost less.", "The values leave out spin–orbit coupling.", "The remaining notes are on the crystal's structure and ground state.", "The gap in r²SCAN+rVV10 is typically 20 to 30% too narrow, by our tests.", "With spin–orbit coupling a gap in r²SCAN+rVV10 is usually too narrow, so it needn't be nearer the real one than the gap without."], "caution": "Some of these results are doubtful; see the notes after them.", "structure": {"cell": {"a": 6.496}, "sites": [["Mg", "1a", 0, 0, 0], ["Cd", "3c", 0, 0.5, 0.5], ["Te", "4e", 0.2472, 0.2472, 0.2472]], "relaxed_in": "r²SCAN+rVV10", "starting_structure": "an ordered model of a disordered alloy, made by putting other elements into a structure from the Materials Project or the Crystallography Open Database and relaxing it with the learned potential PET-OMat"}, "values": {"formation_energy_with_its_atom_put_in_its_element_eV": 3.14, "the_same_with_no_atom_moved_eV": 3.37, "element_as": "hcp Cd (space group P6_3/mmc)", "change_of_net_moment_muB": null}, "ground_state": {"method": "r²SCAN+rVV10", "program": "dft", "energy_above_hull_meV_per_atom": 2, "magnetic_order": "none"}, "notes_on_the_results": {"notes": ["The energy with no atom moved is rough, since it adds the gain by relaxing as found on the relaxation's coarser k-points.", "Relaxing moves the nearest atoms: 4 Te by 0.28 Å inwards.", "It has a moment of 1.18 μB. This cell's electrons don't divide between the spins in whole numbers, as a lone defect's would, so its moment is unsure. The crystal's gap in r²SCAN+rVV10 is 1.63 eV, and the vacancy leaves 2.0 holes in the valence band or near it.", "The final run's finer k-points raised the vacancy's energy by 0.10 eV, which is included. A learned potential (PET-OMat) gave DFT its first guess, and found no other low minimum by pushing the atoms around this vacancy. Two further starting structures for DFT had a new bond between two of the vacancy's anions. Those gave no clearly lower form. Also relaxed: the same site from a starting structure with bonded anions, 0.01 eV higher (its largest move is Te's 0.89 Å and its shortest new contact is Te–Te at 2.81 Å); the same site from a starting structure with bonded anions, 0.28 eV higher (its largest move is Te's 0.91 Å and its shortest new contact is Te–Te at 2.82 Å)."]}, "run_times": {"this_property": ["The learned potential PET-OMat, relaxations of a supercell with a vacancy (63 atoms, 1 defect position): 23 s on 16 vCPUs (AMD EPYC).", "r²SCAN+rVV10 relaxation in a fixed cell, 5 runs (4 k-points): from 66 s (63 atoms, 7 steps) to 96 s (63 atoms, spin-polarised, 3 steps) on 16 vCPUs, summing to 6.5 min.", "r²SCAN+rVV10 single point, 11 runs (63 atoms): from 50 s (4 k-points, spin-polarised) to 3.4 min (3×3×3 k-mesh) on 16 vCPUs, summing to 16 min.", "r²SCAN+rVV10 single point, 2 runs (8 atoms): 8 s (32 k-points) and 15 s (6×6×6 k-mesh) on 4 vCPUs (AMD EPYC).", "Together these used 6.2 vCPU-hours.", "Its runs, timed or not, include those on the perfect crystal, but not any shared ones behind its element's energy."]}}